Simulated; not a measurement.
{"formula": "Sr2LaZn6", "space_group": "P6/mmm", "property": "plasma frequency and Fermi velocity", "method": {"name": "r²SCAN", "program": "The DFT code and BoltzTraP2 26.3.1", "known_error": "In our tests on 28 metals, its plasma frequencies missed the measured ones by 13% in the median and were mostly too high, most of all in the magnets Fe and FeSn, at 1.7 and 2.6 times the measured."}, "notes": ["BoltzTraP2 interpolated the bands from 1403 irreducible k-points. The sums over the Fermi surface are at 300 K, without spin–orbit coupling. The plasma frequency is Drude's, unscreened. All electrons are taken to have one mean free path λ, which isn't calculated. Correlations that make electrons heavier are left out."], "structure": {"cell": {"a": 7.817, "c": 4.125}, "sites": [["Sr", "2c", "1/3", "2/3", 0], ["La", "1a", 0, 0, 0], ["Zn", "6k", 0.3328, 0, 0.5]], "relaxed_in": "r²SCAN", "starting_structure": "a calculated one from the Alexandria database"}, "values": {"plasma_frequency_eV": 4.27, "rms_fermi_velocity_1e5_m_per_s": 4.7, "resistivity_times_mean_free_path_1e-16_ohm_m2": 14.3, "lowest_plasma_frequency_eV": 3.97, "highest_plasma_frequency_eV": 4.82, "resistivity_times_mean_free_path_along_best_axis_1e-16_ohm_m2": 11.2, "resistivity_times_mean_free_path_along_worst_axis_1e-16_ohm_m2": 16.6}, "ground_state": {"method": "r²SCAN", "program": "dft", "energy_above_hull_meV_per_atom": 21, "magnetic_order": "none"}, "notes_on_the_results": {"notes": ["The plasma frequency is 3.97 eV in the ab plane and 4.82 along c, with a root mean square of 4.27. On their own k-mesh, these sums have 0.77 states per eV and atom at the Fermi level.", "The resistivity times λ is 16.6 × 10⁻¹⁶ Ω m² in the ab plane and 11.2 along c, with a harmonic mean of 14.3."]}, "run_times": {"this_property": ["r²SCAN single point with band energies (9 atoms, 250 k-points, bands at 42 k-points): 21 s on 4 vCPUs (AMD EPYC).", "r²SCAN single point with band energies, 8 runs (9 atoms, 250 k-points): from 10 s (bands at 108 k-points) to 55 s (bands at 1,403 k-points) on 16 vCPUs (AMD EPYC), summing to 2.5 min.", "BoltzTraP2, band interpolation and Boltzmann transport, 5 runs (9 atoms, 8 bands): from 7 s (42 irreducible k-points) to 28 s (1,403 irreducible k-points) on 4 vCPUs (AMD EPYC), summing to 69 s.", "Together these used 46 vCPU-minutes."]}}